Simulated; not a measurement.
{"material": "amorphous Ho₀.₆Sc₀.₄O₁.₅ on 4H-SiC", "family": "amorphous insulators on GaN and silicon carbide", "design": {"channel": "4H-SiC", "host": "Ho", "guest": "Sc", "share": 0.4, "nitrogen": 0}, "what": "one cell of amorphous Ho₀.₆Sc₀.₄O₁.₅", "formula": "Ho24Sc16O60", "method": "Quenched from the melt with the learned potential PET-MAD, which also gave the vibrations, and relaxed with its cell in r²SCAN (our DFT code). The gap with vibrations is from one snapshot, so its difference from the gap at rest is noisy. A gap is at Γ. It passes over one filled level for every 20 anions, and up to as many empty ones that are spread over fewer than ten atoms. The optical permittivity is from r²SCAN in VASP.", "check_against_measurements": {"summary": "Barriers for holes were compared with 18 photoemission values from three groups, mostly of simple oxides on GaN. A change of insulator within one group's values was 0.63 eV off, against 1.03 eV for predicting no change, but among the metal oxides alone it was hardly better than predicting no change. Barriers for electrons failed the same check (1.6 eV off, no better than no change), and oxynitrides, the interface's own dipole and the other properties are unchecked.", "properties": {"barrier for holes": {"bar": "missed, with an error in a change of 0.63 eV, where 0.5 was allowed and predicting no change gives 1.03", "least_change_taken_as_resolved": "0.65 eV"}}, "failed": {"barrier for electrons": "an error in a change of 1.63 eV, against a bar of 0.50 and 1.60 for predicting no change"}}, "known_limit": "Against 12 measured cases on GaN and SiC, ten of this method's conduction edges were within about 0.8 eV, as often high as low. MgO's was about 3 eV too low, and that of an oxide of Al and Ti 1.5 eV too high. So a change in the barrier for electrons between insulators was no better than predicting none. Where our DFT code holds a lanthanide's 4f shell in the core, it uses pslibrary's PAW files with an added f projector. That projector was set by agreement with VASP, so a repeat in VASP isn't wholly independent.", "caveats": ["The learned potential treated Ho as Y. DFT has Ho with its 4f shell in the core, so the edges leave out any 4f levels.", "By our own rule, a cell is partly crystallised if its cations' strongest Bragg peak is over half a perfect crystal's. Glassy ones have 0.15 to 0.4 of it, and some lie between.", "The hybrid's gaps of these glasses can miss those of real films by about 2 eV either way. Silica's is 9.9 eV against a measured 8.9 (Afanas'ev and Stesmans, 2000), and MgO's barriers on GaN are 2.3 eV for holes and 0.1 for electrons, against a measured 1.2 and 2.8 (Supardan and colleagues, 2019)."], "quench_ps": 13.8, "partly_crystallised": false, "density_g_cm3": 6.689, "optical_permittivity_zz": 3.89, "gap_ev": {"r2scan": 4.264, "hse06": 5.269, "dielectric_dependent_pbe0": 6.07, "dielectric_dependent_pbe0_with_vibrations": 5.944}, "cations": {"Ho": {"anions_around": 6.25, "median_bond_angstrom": 2.272}, "Sc": {"anions_around": 5.438, "median_bond_angstrom": 2.096}}, "largest_force_left_ev_angstrom": 0.043, "structure_from_learned_potential": {"lattice_angstrom": [[11.266, 0.0, 0.0], [0.0, 11.266, 0.0], [0.0, 0.0, 11.266]], "sites_fractional": [["Sc", 0.4561, 0.8412, 0.7131], ["Sc", 0.9573, 0.1946, 0.7913], ["O", 0.6219, 0.8285, 0.6441], ["Ho", 0.8134, 0.01, 0.267], ["Ho", 0.925, 0.4928, 0.6129], ["O", 0.8092, 0.3997, 0.2567], ["Sc", 0.1981, 0.3301, 0.5138], ["Ho", 0.5964, 0.8201, 0.075], ["O", 0.0931, 0.4137, 0.2043], ["O", 0.1003, 0.4653, 0.9548], ["Sc", 0.215, 0.0497, 0.3113], ["O", 0.9401, 0.1848, 0.1597], ["Sc", 0.2139, 0.6187, 0.6399], ["Ho", 0.6821, 0.7635, 0.4174], ["O", 0.353, 0.2113, 0.8884], ["O", 0.8534, 0.4916, 0.0021], ["O", 0.083, 0.9636, 0.6982], ["Sc", 0.1891, 0.5368, 0.0909], ["O", 0.8599, 0.1003, 0.6521], ["O", 0.0052, 0.6759, 0.1834], ["Ho", 0.3086, 0.7968, 0.4039], ["Ho", 0.1908, 0.3462, 0.8143], ["Sc", 0.4737, 0.3004, 0.4506], ["O", 0.6029, 0.9647, 0.3373], ["O", 0.8892, 0.1264, 0.4097], ["O", 0.5609, 0.4235, 0.5394], ["O", 0.5254, 0.7988, 0.8818], ["O", 0.4802, 0.7088, 0.3814], ["Ho", 0.7509, 0.094, 0.9831], ["O", 0.3502, 0.4633, 0.8651], ["Sc", 0.0012, 0.9016, 0.8416], ["O", 0.172, 0.6853, 0.4838], ["Ho", 0.974, 0.5968, 0.8844], ["O", 0.212, 0.1229, 0.1379], ["Ho", 0.7257, 0.4172, 0.8642], ["Ho", 0.3203, 0.0399, 0.9718], ["Sc", 0.8746, 0.7877, 0.1056], ["Sc", 0.6493, 0.3062, 0.2082], ["O", 0.1522, 0.9492, 0.9701], ["Ho", 0.1449, 0.8077, 0.1149], ["O", 0.6846, 0.1379, 0.1649], ["O", 0.6275, 0.2337, 0.3871], ["Sc", 0.5161, 0.0785, 0.2125], ["Ho", 0.7154, 0.5569, 0.1318], ["Ho", 0.702, 0.7151, 0.8011], ["Ho", 0.2719, 0.2938, 0.2237], ["O", 0.7469, 0.7083, 0.9927], ["O", 0.6382, 0.39, 0.0444], ["O", 0.4052, 0.1853, 0.5723], ["O", 0.8335, 0.8885, 0.4327], ["O", 0.1562, 0.9751, 0.4617], ["O", 0.1513, 0.2198, 0.3709], ["O", 0.1619, 0.2203, 0.6534], ["O", 0.9857, 0.9345, 0.1716], ["O", 0.7327, 0.7315, 0.2295], ["O", 0.27, 0.4483, 0.6357], ["O", 0.2614, 0.8926, 0.2461], ["Ho", 0.9723, 0.9758, 0.532], ["Ho", 0.4647, 0.4772, 0.7], ["O", 0.9263, 0.0409, 0.9155], ["O", 0.8179, 0.5613, 0.7632], ["Sc", 0.7292, 0.9737, 0.6978], ["O", 0.06, 0.6087, 0.7112], ["O", 0.6428, 0.0446, 0.8334], ["O", 0.4736, 0.9789, 0.0772], ["O", 0.5797, 0.562, 0.8275], ["Sc", 0.761, 0.1863, 0.518], ["Sc", 0.5026, 0.033, 0.4717], ["O", 0.2408, 0.6375, 0.2502], ["O", 0.5917, 0.4667, 0.2846], ["O", 0.7805, 0.5987, 0.4809], ["O", 0.9839, 0.3642, 0.7469], ["O", 0.0567, 0.4348, 0.4663], ["O", 0.3879, 0.1056, 0.3445], ["O", 0.8297, 0.2563, 0.9057], ["O", 0.3731, 0.9919, 0.7767], ["O", 0.3362, 0.4457, 0.1143], ["O", 0.7581, 0.9299, 0.0897], ["Ho", 0.0792, 0.588, 0.338], ["Ho", 0.2438, 0.0441, 0.6288], ["O", 0.8478, 0.8523, 0.753], ["O", 0.517, 0.6398, 0.0988], ["O", 0.6244, 0.0867, 0.5932], ["O", 0.3694, 0.6815, 0.7134], ["Ho", 0.9676, 0.3446, 0.0444], ["O", 0.8257, 0.3478, 0.5134], ["Ho", 0.965, 0.2949, 0.3356], ["Ho", 0.456, 0.3478, 0.9838], ["Sc", 0.047, 0.0755, 0.0587], ["Ho", 0.4119, 0.6433, 0.9251], ["O", 0.336, 0.3893, 0.3832], ["O", 0.392, 0.9154, 0.5461], ["O", 0.0799, 0.2192, 0.9291], ["O", 0.5607, 0.3241, 0.8004], ["Ho", 0.4289, 0.5655, 0.2612], ["O", 0.4671, 0.2473, 0.1612], ["O", 0.9897, 0.7703, 0.9637], ["Sc", 0.7056, 0.4524, 0.4266], ["Ho", 0.5007, 0.1516, 0.7473], ["O", 0.2404, 0.6816, 0.0018]]}, "structure_after_r2scan": {"lattice_angstrom": [[11.011, 0.137, -0.144], [0.137, 11.457, 0.037], [-0.144, 0.037, 11.097]], "sites_fractional": [["Sc", 0.436, 0.85, 0.7147], ["Sc", 0.9481, 0.1964, 0.7908], ["O", 0.6038, 0.8611, 0.6247], ["Ho", 0.8345, 0.0158, 0.2643], ["Ho", 0.912, 0.4814, 0.604], ["O", 0.8287, 0.3896, 0.214], ["Sc", 0.2102, 0.326, 0.5227], ["Ho", 0.6029, 0.8236, 0.0624], ["O", 0.1004, 0.4138, 0.2138], ["O", 0.0946, 0.4638, 0.9633], ["Sc", 0.2309, 0.0516, 0.3224], ["O", 0.9497, 0.1738, 0.1707], ["Sc", 0.2022, 0.6084, 0.6483], ["Ho", 0.6992, 0.7584, 0.3964], ["O", 0.3458, 0.2198, 0.8911], ["O", 0.8507, 0.4902, 0.985], ["O", 0.0857, 0.9573, 0.6995], ["Sc", 0.1828, 0.5417, 0.0982], ["O", 0.8551, 0.0915, 0.6573], ["O", 0.0216, 0.665, 0.1675], ["Ho", 0.3017, 0.7821, 0.4132], ["Ho", 0.1913, 0.3553, 0.8247], ["Sc", 0.4811, 0.2606, 0.4637], ["O", 0.6191, 0.9516, 0.3348], ["O", 0.8881, 0.1276, 0.4224], ["O", 0.5738, 0.3941, 0.5553], ["O", 0.528, 0.8006, 0.8729], ["O", 0.4873, 0.7137, 0.3817], ["Ho", 0.751, 0.0972, 0.9863], ["O", 0.3499, 0.4692, 0.8671], ["Sc", 0.0004, 0.9069, 0.8425], ["O", 0.1526, 0.6849, 0.4947], ["Ho", 0.967, 0.6009, 0.8884], ["O", 0.2231, 0.1237, 0.1458], ["Ho", 0.7298, 0.4109, 0.8454], ["Ho", 0.3249, 0.0508, 0.979], ["Sc", 0.8824, 0.7886, 0.101], ["Sc", 0.6604, 0.3092, 0.2028], ["O", 0.161, 0.9536, 0.9736], ["Ho", 0.1549, 0.8125, 0.1149], ["O", 0.6937, 0.138, 0.1697], ["O", 0.6427, 0.2567, 0.3803], ["Sc", 0.5287, 0.0778, 0.22], ["Ho", 0.7205, 0.5542, 0.1153], ["Ho", 0.6997, 0.7167, 0.7865], ["Ho", 0.2769, 0.2996, 0.2308], ["O", 0.7589, 0.712, 0.9753], ["O", 0.6356, 0.3945, 0.0366], ["O", 0.3632, 0.2111, 0.5985], ["O", 0.8514, 0.8775, 0.4137], ["O", 0.1429, 0.9915, 0.4633], ["O", 0.1626, 0.2188, 0.3774], ["O", 0.1207, 0.2362, 0.6736], ["O", 0.9936, 0.9303, 0.1653], ["O", 0.744, 0.7235, 0.2146], ["O", 0.2761, 0.4506, 0.635], ["O", 0.2652, 0.8903, 0.2606], ["Ho", 0.9647, 0.9726, 0.5346], ["Ho", 0.4656, 0.4637, 0.6983], ["O", 0.9266, 0.0478, 0.9126], ["O", 0.8212, 0.5696, 0.7544], ["Sc", 0.7204, 0.9841, 0.7006], ["O", 0.0658, 0.5395, 0.7299], ["O", 0.636, 0.0537, 0.8366], ["O", 0.481, 0.9805, 0.0807], ["O", 0.58, 0.5664, 0.8103], ["Sc", 0.7712, 0.2119, 0.5373], ["Sc", 0.5237, 0.9828, 0.4815], ["O", 0.2466, 0.6355, 0.2717], ["O", 0.6062, 0.48, 0.2702], ["O", 0.7761, 0.5941, 0.482], ["O", 0.8469, 0.3261, 0.7], ["O", 0.0637, 0.4345, 0.4697], ["O", 0.4141, 0.0988, 0.369], ["O", 0.8304, 0.2579, 0.9255], ["O", 0.3653, 0.0024, 0.7798], ["O", 0.3398, 0.4506, 0.1231], ["O", 0.7629, 0.9303, 0.0877], ["Ho", 0.0776, 0.5827, 0.3431], ["Ho", 0.2296, 0.0576, 0.6314], ["O", 0.8412, 0.8566, 0.7468], ["O", 0.5246, 0.6479, 0.0879], ["O", 0.6061, 0.1096, 0.5823], ["O", 0.348, 0.6945, 0.718], ["Ho", 0.9598, 0.3472, 0.0571], ["O", 0.8376, 0.3579, 0.4695], ["Ho", 0.9708, 0.2914, 0.3395], ["Ho", 0.454, 0.3505, 0.9899], ["Sc", 0.0543, 0.0812, 0.0588], ["Ho", 0.4131, 0.6442, 0.9145], ["O", 0.3529, 0.3682, 0.3954], ["O", 0.3698, 0.9154, 0.5481], ["O", 0.0763, 0.2288, 0.9317], ["O", 0.5531, 0.3232, 0.8073], ["Ho", 0.4393, 0.5795, 0.2464], ["O", 0.4681, 0.2413, 0.1594], ["O", 0.0018, 0.7738, 0.9574], ["Sc", 0.686, 0.4502, 0.4299], ["Ho", 0.4868, 0.1594, 0.7508], ["O", 0.2516, 0.6801, 0.014]]}, "run_times": ["r²SCAN and HSE06 on the channel's crystal in our DFT code (8 atoms): 8 s on 16 vCPUs (Intel Xeon).", "melt, quench and vibrations of the glass with PET-MAD, 6 runs (100 atoms): 1,710 to 2,036 s each on 4 vCPUs (AMD EPYC).", "r²SCAN relaxation of the glass in our DFT code, 6 runs (100 atoms): 147 to 915 s each on 16 vCPUs (AMD EPYC, Intel Xeon).", "levels of the glass in our DFT code, once with HSE06 and twice with dielectric-dependent PBE0, 6 runs (100 atoms): 235 to 449 s each on 16 vCPUs (AMD EPYC, Intel Xeon).", "melt and quench of the insulator on the channel with PET-MAD, 10 runs (275 atoms): 634 to 1,998 s each on 16 vCPUs (AMD EPYC, Intel Xeon).", "r²SCAN relaxation of the stack in our DFT code, 10 runs (371 atoms): 213 to 858 s each on 16 vCPUs (AMD EPYC, Intel Xeon)."]}